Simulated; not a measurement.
{"material": "amorphous Y₀.₇Si₀.₃O₁.₆₅ on GaN", "family": "amorphous insulators on GaN and silicon carbide", "design": {"channel": "GaN", "host": "Y", "guest": "Si", "share": 0.3, "nitrogen": 0}, "what": "one cell of amorphous Y₀.₇Si₀.₃O₁.₆₅", "formula": "Y28O66Si12", "method": "Quenched from the melt with the learned potential PET-MAD, which also gave the vibrations, and relaxed with its cell in r²SCAN (our DFT code). The gap with vibrations is from one snapshot, so its difference from the gap at rest is noisy. A gap is at Γ. It passes over one filled level for every 20 anions, and up to as many empty ones that are spread over fewer than ten atoms. The optical permittivity is from r²SCAN in VASP.", "check_against_measurements": {"summary": "Barriers for holes were compared with 18 photoemission values from three groups, mostly of simple oxides on GaN. A change of insulator within one group's values was 0.63 eV off, against 1.03 eV for predicting no change, but among the metal oxides alone it was hardly better than predicting no change. Barriers for electrons failed the same check (1.6 eV off, no better than no change), and oxynitrides, the interface's own dipole and the other properties are unchecked.", "properties": {"barrier for holes": {"bar": "missed, with an error in a change of 0.63 eV, where 0.5 was allowed and predicting no change gives 1.03", "least_change_taken_as_resolved": "0.65 eV"}}, "failed": {"barrier for electrons": "an error in a change of 1.63 eV, against a bar of 0.50 and 1.60 for predicting no change"}}, "known_limit": "Against 12 measured cases on GaN and SiC, ten of this method's conduction edges were within about 0.8 eV, as often high as low. MgO's was about 3 eV too low, and that of an oxide of Al and Ti 1.5 eV too high. So a change in the barrier for electrons between insulators was no better than predicting none.", "caveats": ["By our own rule, a cell is partly crystallised if its cations' strongest Bragg peak is over half a perfect crystal's. Glassy ones have 0.15 to 0.4 of it, and some lie between.", "The hybrid's gaps of these glasses can miss those of real films by about 2 eV either way. Silica's is 9.9 eV against a measured 8.9 (Afanas'ev and Stesmans, 2000), and MgO's barriers on GaN are 2.3 eV for holes and 0.1 for electrons, against a measured 1.2 and 2.8 (Supardan and colleagues, 2019)."], "quench_ps": 13.8, "partly_crystallised": false, "density_g_cm3": 4.358, "optical_permittivity_zz": 3.366, "gap_ev": {"r2scan": 4.522, "hse06": 5.565, "dielectric_dependent_pbe0": 6.747, "dielectric_dependent_pbe0_with_vibrations": 6.557}, "cations": {"Si": {"anions_around": 4.0, "median_bond_angstrom": 1.629}, "Y": {"anions_around": 6.679, "median_bond_angstrom": 2.312}}, "largest_force_left_ev_angstrom": 0.045, "structure_from_learned_potential": {"lattice_angstrom": [[11.39, 0.0, 0.0], [0.0, 11.39, 0.0], [0.0, 0.0, 11.39]], "sites_fractional": [["O", 0.4289, 0.9136, 0.0518], ["O", 0.4168, 0.8578, 0.2865], ["O", 0.6565, 0.2111, 0.3808], ["O", 0.1808, 0.5534, 0.4714], ["O", 0.0102, 0.0826, 0.8139], ["O", 0.192, 0.0938, 0.0407], ["Y", 0.6084, 0.0059, 0.0074], ["Y", 0.0227, 0.2587, 0.7055], ["Y", 0.3205, 0.7064, 0.7336], ["O", 0.5984, 0.1801, 0.1277], ["Y", 0.7926, 0.7819, 0.1352], ["O", 0.3424, 0.3701, 0.2995], ["O", 0.9116, 0.9181, 0.2184], ["Y", 0.5371, 0.2886, 0.9612], ["Y", 0.3182, 0.0009, 0.9242], ["O", 0.5912, 0.1642, 0.6249], ["Si", 0.4813, 0.8349, 0.1597], ["Y", 0.3617, 0.4626, 0.4707], ["O", 0.0775, 0.4946, 0.2793], ["O", 0.8905, 0.3048, 0.3192], ["Si", 0.9142, 0.9463, 0.3538], ["Si", 0.069, 0.9544, 0.7971], ["Y", 0.5093, 0.7583, 0.4391], ["O", 0.8802, 0.2225, 0.5713], ["O", 0.1222, 0.129, 0.2566], ["O", 0.1866, 0.3546, 0.7714], ["Y", 0.7966, 0.6555, 0.4252], ["O", 0.4779, 0.6429, 0.8195], ["O", 0.1435, 0.9032, 0.9053], ["O", 0.3374, 0.708, 0.5337], ["Si", 0.0673, 0.4729, 0.4198], ["O", 0.3009, 0.0031, 0.5162], ["O", 0.9364, 0.5106, 0.4604], ["O", 0.4612, 0.4131, 0.1151], ["Y", 0.1403, 0.4286, 0.9614], ["O", 0.3639, 0.4048, 0.8992], ["Si", 0.3267, 0.3854, 0.7608], ["O", 0.9837, 0.773, 0.0514], ["O", 0.4761, 0.6955, 0.1224], ["Si", 0.198, 0.6924, 0.5063], ["O", 0.9216, 0.1452, 0.0746], ["O", 0.7952, 0.9303, 0.9972], ["O", 0.8656, 0.6996, 0.6135], ["Y", 0.0859, 0.6911, 0.2033], ["Y", 0.72, 0.0654, 0.5182], ["Si", 0.3232, 0.4086, 0.1661], ["Si", 0.2225, 0.1614, 0.1609], ["O", 0.5842, 0.9198, 0.5567], ["O", 0.9542, 0.5596, 0.7934], ["O", 0.8503, 0.8479, 0.4324], ["Y", 0.9855, 0.8481, 0.5793], ["O", 0.4791, 0.1132, 0.9027], ["Y", 0.5914, 0.5267, 0.7155], ["Y", 0.7744, 0.3647, 0.4813], ["O", 0.4652, 0.5761, 0.3727], ["O", 0.2389, 0.3003, 0.1114], ["O", 0.844, 0.0705, 0.3648], ["O", 0.4206, 0.2623, 0.4846], ["O", 0.7301, 0.4857, 0.3336], ["O", 0.6352, 0.4271, 0.8802], ["O", 0.7886, 0.4768, 0.6467], ["O", 0.8118, 0.3424, 0.073], ["Y", 0.4014, 0.5867, 0.98], ["Si", 0.5077, 0.2747, 0.5958], ["O", 0.3409, 0.1135, 0.2265], ["O", 0.4293, 0.2914, 0.7178], ["O", 0.1324, 0.7158, 0.6306], ["O", 0.1602, 0.8695, 0.1807], ["Y", 0.589, 0.5636, 0.2287], ["O", 0.2947, 0.0913, 0.7375], ["Si", 0.8488, 0.5909, 0.704], ["Y", 0.2381, 0.9482, 0.3312], ["O", 0.1345, 0.947, 0.6704], ["Y", 0.6924, 0.8094, 0.682], ["O", 0.3783, 0.8756, 0.7836], ["O", 0.5799, 0.3942, 0.5692], ["O", 0.6553, 0.72, 0.314], ["O", 0.7613, 0.1822, 0.9091], ["Y", 0.8913, 0.4754, 0.2137], ["O", 0.6177, 0.8822, 0.1553], ["O", 0.0377, 0.9754, 0.4216], ["Y", 0.0332, 0.969, 0.0774], ["O", 0.636, 0.9471, 0.8095], ["Y", 0.0183, 0.1867, 0.4171], ["O", 0.1264, 0.1526, 0.5855], ["O", 0.7436, 0.5906, 0.0925], ["O", 0.9068, 0.6687, 0.2623], ["O", 0.9651, 0.8559, 0.7865], ["O", 0.7457, 0.641, 0.7956], ["Y", 0.0463, 0.7013, 0.8941], ["Y", 0.4823, 0.2212, 0.2972], ["Y", 0.8048, 0.4998, 0.9405], ["Si", 0.2231, 0.0555, 0.621], ["O", 0.1038, 0.3484, 0.4732], ["Si", 0.87, 0.2414, 0.9838], ["O", 0.8214, 0.9577, 0.6407], ["O", 0.2224, 0.6202, 0.892], ["O", 0.6221, 0.6698, 0.5725], ["O", 0.2576, 0.5217, 0.112], ["O", 0.9613, 0.3145, 0.8986], ["Y", 0.4814, 0.0153, 0.7049], ["Y", 0.819, 0.0123, 0.8302], ["O", 0.3538, 0.4949, 0.6721], ["Y", 0.7766, 0.189, 0.2209], ["O", 0.0012, 0.5328, 0.0329], ["O", 0.1476, 0.7677, 0.3983]]}, "structure_after_r2scan": {"lattice_angstrom": [[11.166, -0.39, 0.458], [-0.39, 11.69, 0.067], [0.458, 0.067, 11.366]], "sites_fractional": [["O", 0.4422, 0.8786, 0.069], ["O", 0.4179, 0.8319, 0.3044], ["O", 0.6196, 0.1657, 0.3854], ["O", 0.1714, 0.5788, 0.4996], ["O", 0.0135, 0.1013, 0.8017], ["O", 0.1652, 0.09, 0.0434], ["Y", 0.6088, 0.9979, 0.0186], ["Y", 0.0325, 0.2733, 0.7102], ["Y", 0.3296, 0.6931, 0.776], ["O", 0.5837, 0.161, 0.1384], ["Y", 0.7836, 0.7629, 0.1412], ["O", 0.372, 0.3472, 0.2896], ["O", 0.9074, 0.9197, 0.2043], ["Y", 0.5398, 0.2608, 0.9785], ["Y", 0.2931, 0.9495, 0.9964], ["O", 0.5748, 0.1466, 0.6387], ["Si", 0.4918, 0.8093, 0.1769], ["Y", 0.3264, 0.4325, 0.4693], ["O", 0.0969, 0.5497, 0.2779], ["O", 0.8853, 0.2978, 0.3252], ["Si", 0.9099, 0.953, 0.3389], ["Si", 0.0746, 0.9813, 0.7725], ["Y", 0.5092, 0.7381, 0.4539], ["O", 0.9047, 0.2448, 0.5783], ["O", 0.1384, 0.2121, 0.2413], ["O", 0.1961, 0.3656, 0.7828], ["Y", 0.8015, 0.6516, 0.4248], ["O", 0.5211, 0.6687, 0.8021], ["O", 0.1286, 0.9272, 0.8848], ["O", 0.3423, 0.7237, 0.5718], ["Si", 0.0803, 0.5069, 0.4127], ["O", 0.3009, 0.0516, 0.4522], ["O", 0.9367, 0.507, 0.4452], ["O", 0.4884, 0.4235, 0.1001], ["Y", 0.1542, 0.4653, 0.9605], ["O", 0.3617, 0.4819, 0.8813], ["Si", 0.3391, 0.4049, 0.7657], ["O", 0.9591, 0.7746, 0.0249], ["O", 0.488, 0.6746, 0.1419], ["Si", 0.2014, 0.7085, 0.5513], ["O", 0.8926, 0.1532, 0.0714], ["O", 0.8046, 0.951, 0.9742], ["O", 0.8988, 0.696, 0.6016], ["Y", 0.0796, 0.6868, 0.1384], ["Y", 0.6806, 0.037, 0.5124], ["Si", 0.3508, 0.3809, 0.1528], ["Si", 0.2283, 0.1577, 0.1462], ["O", 0.5596, 0.8934, 0.5789], ["O", 0.9617, 0.5565, 0.7866], ["O", 0.8551, 0.8444, 0.4204], ["Y", 0.9818, 0.8689, 0.5621], ["O", 0.4603, 0.0862, 0.9282], ["Y", 0.5969, 0.5141, 0.698], ["Y", 0.7879, 0.3619, 0.4953], ["O", 0.4488, 0.5631, 0.3969], ["O", 0.3296, 0.258, 0.0824], ["O", 0.8322, 0.0643, 0.3636], ["O", 0.4104, 0.2661, 0.5134], ["O", 0.7287, 0.4738, 0.3424], ["O", 0.6278, 0.4378, 0.8827], ["O", 0.793, 0.4861, 0.6444], ["O", 0.7833, 0.3401, 0.0786], ["Y", 0.5281, 0.5776, 0.9751], ["Si", 0.5009, 0.2601, 0.6186], ["O", 0.3156, 0.0705, 0.2074], ["O", 0.4378, 0.3051, 0.7504], ["O", 0.1424, 0.7235, 0.684], ["O", 0.1782, 0.8533, 0.1516], ["Y", 0.5796, 0.5376, 0.2532], ["O", 0.3273, 0.1032, 0.6831], ["Si", 0.8626, 0.5954, 0.6992], ["Y", 0.2367, 0.9164, 0.3192], ["O", 0.1409, 0.981, 0.6385], ["Y", 0.6688, 0.7948, 0.704], ["O", 0.3537, 0.8625, 0.8298], ["O", 0.6035, 0.3628, 0.5841], ["O", 0.6585, 0.7009, 0.3155], ["O", 0.7281, 0.1802, 0.9165], ["Y", 0.9025, 0.4666, 0.2279], ["O", 0.6278, 0.8745, 0.1685], ["O", 0.0408, 0.992, 0.3886], ["Y", 0.9846, 0.9842, 0.0372], ["O", 0.6308, 0.9407, 0.8226], ["Y", 0.0296, 0.2047, 0.4079], ["O", 0.1482, 0.1897, 0.5677], ["O", 0.7075, 0.5936, 0.0677], ["O", 0.8998, 0.6599, 0.2434], ["O", 0.9594, 0.888, 0.7604], ["O", 0.7642, 0.6479, 0.7963], ["Y", 0.0307, 0.7313, 0.8529], ["Y", 0.4391, 0.1724, 0.3327], ["Y", 0.814, 0.4935, 0.941], ["Si", 0.2406, 0.0895, 0.5801], ["O", 0.1278, 0.3814, 0.4366], ["Si", 0.8395, 0.2447, 0.9853], ["O", 0.8031, 0.9582, 0.6257], ["O", 0.1814, 0.6515, 0.9298], ["O", 0.6409, 0.6611, 0.5681], ["O", 0.2521, 0.4623, 0.1156], ["O", 0.9285, 0.3182, 0.8871], ["Y", 0.4655, 0.0027, 0.7486], ["Y", 0.8087, 0.0311, 0.8018], ["O", 0.376, 0.4896, 0.6528], ["Y", 0.7545, 0.1858, 0.2346], ["O", 0.9854, 0.5174, 0.0485], ["O", 0.1488, 0.7959, 0.4608]]}, "run_times": ["r²SCAN and HSE06 on the channel's crystal in our DFT code (4 atoms): 11 s on 16 vCPUs (Intel Xeon).", "melt, quench and vibrations of the glass with PET-MAD, 6 runs (106 atoms): 1,943 to 2,225 s each on 4 vCPUs (AMD EPYC).", "r²SCAN relaxation of the glass in our DFT code, 6 runs (106 atoms): 108 to 1,017 s each on 16 vCPUs (AMD EPYC, Intel Xeon).", "levels of the glass in our DFT code, once with HSE06 and twice with dielectric-dependent PBE0, 6 runs (106 atoms): 289 to 596 s each on 16 vCPUs (AMD EPYC, Intel Xeon).", "melt and quench of the insulator on the channel with PET-MAD, 10 runs (283 atoms): 672 to 2,338 s each on 16 vCPUs (AMD EPYC, Intel Xeon).", "r²SCAN relaxation of the stack in our DFT code, 10 runs (373 atoms): 312 to 608 s each on 16 vCPUs (AMD EPYC, Intel Xeon)."]}